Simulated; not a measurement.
{"material": "amorphous SiO₂/largely crystalline HfO₂ with an oxide layer of 75% Sr and 25% Tc", "family": "dipole layers between amorphous silica and largely crystalline hafnia", "design": {"dopant": "Tc", "codopant": "Sr", "share": 75}, "added_cations_1e14_per_cm2": {"Sr": 5.44, "Tc": 1.81}, "method": "Learned potentials made this structure. NEP89 quenched the two films, and PET-MAD relaxed them, and then, with every mass set to 25 u, melted the middle of the stack at 5000 K, held it at 3200 K for 4.5 ps, cooled it to 1400 K in 9 ps and then to 100 K, and relaxed it. r²SCAN at 500 eV (PAW, Γ point, dipole correction) then relaxed it for up to 12 steps, towards 0.12 eV/Å. Atoms tagged 0 stayed where the potentials put them, and those tagged 2 moved as one body. The undoped stacks' and crystalline oxides' values were calculated beforehand in the DFT code, with the same PAW files. A threshold shift is the vacuum step of a blank, which is the same stack with a layer of HfO₂, less this stack's. In trials with Tc alone, no chain of bonds joined the silica to the hafnia in 8 of 11 cells. The shift of such a cell is that of two separate faces with the oxide between them, and not of a bonded gate stack.", "check_against_measurements": "This method missed its check: for six elements, differences between mean shifts were 0.32 V off, where 0.25 was allowed and predicting no change gives 0.44. That supports a large change's direction, and not its size. The other quantities are unchecked. Measured with Sr alone, in other stacks: the most negative of five caps of unknown dose (Kirsch et al., Applied Physics Letters, 2008), whose shifts were 0.25 to 0.6 V in size (Sivasubramani et al., VLSI Symposium 2007). No measured shift was compared for Tc.", "limits": "There is no silicon channel, gate metal or fixed charge, and the layer was put at the interface by hand. The potentials have no explicit long-range electrostatics. PET-MAD's energies favour large dipoles more than r²SCAN's do, so it probably exaggerates differences between layers. The slab's free faces can set its gap. The melt's height is fixed by an assumed volume for each oxide, which the added thickness mostly repeats.", "note": "This is one small glass. Its step scatters from glass to glass by 0.6 to 1.2 V, depending on the layer, so only the mean of many is a prediction. A state's shares are as the DFT code divides it among the atoms, and another division would give other shares.", "zero_of_the_shifts": "The blank only adds HfO₂ to HfO₂, which should shift nothing, yet its vacuum step lies 0.26 ± 0.05 V from that of the stack with no layer, for an unknown cause. So the zero of these shifts is unsure by about that much, and those from the blank were mostly more negative than the measured ones.", "threshold_shift_of_all_cells_V": {"mean": -0.883, "standard_error": 0.09, "cells": 110, "mean_from_the_stack_with_no_layer": -0.602}, "r2SCAN": {"vacuum_step_hafnia_less_silica_eV": -1.178, "slab_gap_eV": 1.197, "highest_filled_state_shares": {"O": 0.95, "Si": 0.0, "Hf": 0.02, "Tc": 0.0, "Sr": 0.02}, "lowest_empty_state_shares": {"O": 0.47, "Si": 0.0, "Hf": 0.01, "Tc": 0.51, "Sr": 0.02}, "threshold_shift_V": -0.381, "largest_force_left_eV_per_angstrom": 0.447, "dopants": {"Sr": {"effective_coordination_number": 5.14, "oxygen_bond_angstrom": 2.517, "share_of_its_oxygens_on_Si": 0.29, "share_of_its_oxygens_on_Hf": 0.57}, "Tc": {"effective_coordination_number": 4.05, "oxygen_bond_angstrom": 1.735, "share_of_its_oxygens_on_Si": 0.0, "share_of_its_oxygens_on_Hf": 0.25}}, "Si_O_Si_bridges": 46, "oxygens_on_one_Si": 4, "O_O_bonds": 0}, "structure_from_the_learned_potentials": {"cell_angstrom": [10.5, 10.5, 30.0], "elements": "O O Si O O O O Si Si O O Si O O O Si O O Si Si Si O O Si O O O Si O O Si Si O O O O O Si Si O O O Si Si O O Si O O Si O O O O O O O O O Si O Si Si O O O O Si Si O O Si O Hf O Hf O Hf Hf O O Hf Hf O O O O Hf O O O O O O O Hf O Hf O Hf O Hf O O Hf O O Hf O O O Hf O Hf O O O O O Hf O O O Hf O O O O Hf Hf O Hf Hf Hf O O O Hf O O O O O Hf O Tc Sr O O O O O O O Sr Tc O Sr Sr O Sr O O O Sr", "tags": "011101000101001110010010000011001100010010101110111010100001101011110111112211121121222211222112111112122111222222221111121112121221121222211222111111111111111111111", "positions_angstrom": [[2.293, 9.936, 7.181], [7.534, 0.524, 10.184], [4.677, 7.195, 11.786], [2.404, 4.861, 11.645], [10.026, 10.475, 7.387], [8.832, 6.567, 11.59], [7.614, 9.796, 6.078], [3.198, 8.731, 6.587], [0.568, 2.601, 8.654], [4.124, 0.606, 12.711], [9.346, 1.275, 5.29], [3.706, 10.201, 11.435], [1.461, 1.271, 8.662], [9.196, 4.045, 5.421], [3.508, 2.886, 13.855], [5.229, 5.376, 9.288], [6.232, 7.289, 12.212], [6.15, 9.936, 8.233], [1.002, 10.329, 8.081], [6.706, 3.635, 11.431], [3.392, 6.002, 7.463], [3.493, 7.612, 7.74], [6.98, 4.855, 12.465], [0.441, 7.893, 5.787], [5.853, 1.203, 6.272], [0.282, 7.858, 7.428], [1.754, 5.787, 7.53], [6.083, 5.442, 6.729], [6.15, 4.296, 10.054], [4.716, 0.223, 10.244], [0.398, 6.431, 8.239], [9.341, 2.633, 6.21], [5.521, 2.817, 12.157], [3.078, 2.456, 11.204], [2.081, 8.043, 5.515], [0.166, 2.857, 7.112], [4.703, 9.292, 6.105], [1.759, 3.453, 11.148], [6.062, 10.117, 6.617], [10.09, 9.16, 5.206], [0.61, 3.011, 12.123], [6.029, 2.026, 8.732], [2.183, 5.817, 12.913], [9.2, 10.286, 5.981], [0.73, 9.472, 9.417], [1.319, 3.687, 9.567], [0.531, 9.983, 10.931], [9.614, 5.577, 7.643], [9.948, 0.65, 11.272], [4.038, 2.232, 12.505], [9.612, 2.262, 9.341], [6.267, 6.156, 8.172], [3.754, 6.444, 12.95], [4.55, 5.86, 6.262], [2.051, 10.307, 11.436], [10.116, 6.56, 5.275], [7.469, 5.895, 5.956], [5.995, 3.833, 6.733], [8.076, 2.392, 7.19], [6.087, 0.539, 9.417], [4.022, 8.641, 11.616], [9.087, 5.544, 6.066], [8.793, 1.547, 10.519], [3.85, 4.76, 8.433], [10.28, 8.713, 11.61], [0.934, 6.767, 12.422], [4.621, 6.415, 10.366], [10.322, 7.123, 11.287], [6.465, 2.39, 7.215], [8.039, 2.746, 11.328], [0.319, 6.638, 9.827], [7.554, 6.393, 12.622], [6.462, 4.521, 21.084], [6.936, 8.616, 19.483], [4.76, 0.544, 22.785], [8.252, 1.806, 24.364], [8.83, 1.294, 16.307], [10.232, 3.222, 19.501], [3.265, 8.958, 18.948], [6.498, 2.957, 24.793], [6.626, 9.868, 21.187], [4.755, 6.184, 17.408], [9.998, 4.391, 23.262], [6.278, 7.468, 18.022], [4.759, 5.794, 22.779], [10.005, 0.515, 24.738], [1.249, 0.549, 22.78], [4.754, 7.053, 24.361], [1.153, 9.979, 15.097], [6.653, 1.9, 20.9], [10.008, 8.206, 24.791], [8.255, 8.522, 22.978], [4.757, 8.52, 22.972], [8.691, 8.137, 16.553], [9.749, 5.607, 16.394], [4.753, 1.806, 24.364], [8.133, 10.181, 19.059], [5.012, 0.654, 20.673], [7.806, 4.896, 18.812], [6.487, 3.262, 19.354], [2.826, 10.263, 17.153], [1.25, 1.806, 24.363], [1.308, 9.272, 19.266], [1.249, 3.273, 22.971], [1.251, 7.057, 24.358], [3.529, 7.209, 19.877], [1.161, 3.085, 16.134], [1.181, 4.955, 16.397], [6.509, 0.515, 24.736], [4.752, 3.268, 22.969], [3.002, 5.764, 24.723], [10.005, 9.643, 23.264], [8.248, 5.799, 22.78], [3.001, 4.387, 23.259], [8.25, 3.272, 22.973], [1.244, 5.797, 22.778], [7.055, 2.671, 14.623], [1.097, 1.683, 19.084], [3.634, 7.904, 17.271], [8.034, 6.428, 17.167], [3.077, 4.72, 21.164], [3.002, 8.204, 24.789], [1.324, 7.713, 16.349], [8.377, 0.833, 20.689], [10.123, 1.894, 21.057], [6.503, 5.764, 24.737], [9.836, 4.705, 20.931], [6.502, 8.205, 24.794], [4.682, 5.772, 20.708], [6.508, 9.639, 23.267], [8.26, 0.548, 22.782], [1.075, 0.36, 20.626], [8.07, 5.851, 20.566], [6.501, 4.39, 23.263], [8.655, 7.322, 19.326], [10.0, 2.958, 24.791], [3.002, 0.514, 24.731], [8.254, 7.054, 24.365], [3.001, 2.955, 24.789], [5.092, 9.77, 19.181], [9.93, 9.844, 21.161], [1.254, 8.523, 22.967], [9.999, 5.765, 24.733], [3.005, 9.639, 23.264], [1.684, 5.45, 14.387], [7.181, 1.686, 16.011], [1.144, 1.949, 14.102], [7.957, 6.641, 14.107], [6.418, 7.097, 20.785], [3.08, 10.244, 20.95], [0.984, 4.542, 18.513], [6.392, 2.576, 17.309], [3.538, 8.711, 14.718], [5.016, 4.848, 18.913], [10.014, 7.474, 14.628], [2.411, 9.037, 15.912], [6.323, 0.266, 15.746], [1.244, 6.279, 20.348], [9.952, 9.784, 17.59], [8.441, 2.404, 19.17], [2.949, 2.749, 17.879], [3.29, 5.039, 16.656], [4.677, 2.15, 19.428], [6.27, 5.632, 16.27], [5.218, 4.558, 14.381]]}, "structure_after_r2SCAN": {"cell_angstrom": [10.5, 10.5, 30.0], "elements": "O O Si O O O O Si Si O O Si O O O Si O O Si Si Si O O Si O O O Si O O Si Si O O O O O Si Si O O O Si Si O O Si O O Si O O O O O O O O O Si O Si Si O O O O Si Si O O Si O Hf O Hf O Hf Hf O O Hf Hf O O O O Hf O O O O O O O Hf O Hf O Hf O Hf O O Hf O O Hf O O O Hf O Hf O O O O O Hf O O O Hf O O O O Hf Hf O Hf Hf Hf O O O Hf O O O O O Hf O Tc Sr O O O O O O O Sr Tc O Sr Sr O Sr O O O Sr", "tags": "011101000101001110010010000011001100010010101110111010100001101011110111112211121121222211222112111112122111222222221111121112121221121222211222111111111111111111111", "positions_angstrom": [[2.293, 9.936, 7.181], [7.565, 0.542, 10.18], [4.819, 7.254, 11.777], [2.54, 4.867, 11.555], [10.026, 10.475, 7.387], [8.898, 6.597, 11.507], [7.614, 9.796, 6.078], [3.198, 8.731, 6.587], [0.568, 2.601, 8.654], [4.229, 0.647, 12.711], [9.346, 1.275, 5.29], [3.784, 10.244, 11.445], [1.461, 1.271, 8.662], [9.196, 4.045, 5.421], [3.587, 2.928, 13.874], [5.255, 5.382, 9.303], [6.354, 7.312, 12.291], [6.15, 9.936, 8.233], [1.002, 10.329, 8.081], [6.785, 3.711, 11.502], [3.392, 6.002, 7.463], [3.493, 7.612, 7.74], [7.13, 4.915, 12.551], [0.441, 7.893, 5.787], [5.853, 1.203, 6.272], [0.282, 7.858, 7.428], [1.754, 5.787, 7.53], [6.083, 5.442, 6.729], [6.195, 4.345, 10.116], [4.756, 0.259, 10.236], [0.398, 6.431, 8.239], [9.341, 2.633, 6.21], [5.587, 2.916, 12.225], [3.189, 2.467, 11.198], [2.081, 8.043, 5.515], [0.166, 2.857, 7.112], [4.703, 9.292, 6.105], [1.858, 3.44, 11.141], [6.062, 10.117, 6.617], [10.09, 9.16, 5.206], [0.754, 3.021, 12.179], [6.029, 2.026, 8.732], [2.336, 5.799, 12.836], [9.2, 10.286, 5.981], [0.747, 9.477, 9.424], [1.347, 3.659, 9.579], [0.605, 10.0, 10.942], [9.614, 5.577, 7.643], [9.978, 0.634, 11.254], [4.118, 2.27, 12.529], [9.616, 2.282, 9.349], [6.267, 6.156, 8.172], [3.87, 6.485, 12.894], [4.55, 5.86, 6.262], [2.135, 10.313, 11.413], [10.116, 6.56, 5.275], [7.469, 5.895, 5.956], [5.995, 3.833, 6.733], [8.076, 2.392, 7.19], [6.118, 0.548, 9.414], [4.159, 8.696, 11.631], [9.087, 5.544, 6.066], [8.82, 1.559, 10.535], [3.85, 4.76, 8.433], [10.443, 8.698, 11.671], [1.002, 6.674, 12.424], [4.727, 6.492, 10.351], [10.412, 7.111, 11.29], [6.465, 2.39, 7.215], [8.079, 2.764, 11.355], [0.4, 6.643, 9.823], [7.724, 6.459, 12.662], [7.199, 5.027, 21.017], [7.602, 9.072, 19.387], [5.509, 1.075, 22.738], [9.001, 2.337, 24.317], [9.393, 1.635, 15.891], [10.977, 3.721, 19.529], [3.976, 9.418, 18.793], [7.247, 3.488, 24.746], [7.365, 10.348, 21.113], [5.282, 6.628, 17.383], [10.748, 4.922, 23.215], [6.935, 7.794, 17.965], [5.509, 6.325, 22.733], [10.754, 1.046, 24.691], [1.998, 1.08, 22.734], [5.503, 7.584, 24.314], [1.539, 10.162, 14.96], [7.384, 2.387, 20.864], [10.757, 8.738, 24.744], [9.005, 9.053, 22.931], [5.506, 9.052, 22.926], [9.214, 8.358, 16.501], [10.206, 5.836, 16.222], [5.502, 2.337, 24.317], [8.774, 10.698, 18.96], [5.754, 1.106, 20.617], [8.486, 5.501, 18.712], [7.222, 3.741, 19.328], [3.235, 10.575, 16.978], [1.999, 2.338, 24.316], [2.068, 9.667, 19.325], [1.998, 3.804, 22.924], [2.001, 7.588, 24.311], [4.308, 7.626, 19.633], [1.681, 3.436, 16.436], [1.646, 5.315, 16.428], [7.258, 1.047, 24.689], [5.501, 3.799, 22.922], [3.751, 6.295, 24.676], [10.754, 10.174, 23.218], [8.997, 6.33, 22.734], [3.75, 4.918, 23.212], [8.999, 3.803, 22.926], [1.993, 6.328, 22.731], [7.115, 2.693, 14.573], [1.957, 2.27, 19.207], [4.213, 8.352, 17.107], [8.434, 6.611, 16.856], [3.807, 5.236, 21.105], [3.752, 8.735, 24.742], [1.889, 7.902, 16.199], [9.102, 1.312, 20.629], [10.83, 2.384, 21.048], [7.252, 6.295, 24.69], [10.557, 5.225, 20.906], [7.252, 8.737, 24.748], [5.434, 6.248, 20.638], [7.257, 10.17, 23.22], [9.009, 1.08, 22.736], [1.834, 0.859, 20.622], [8.815, 6.41, 20.516], [7.25, 4.922, 23.217], [9.45, 8.014, 19.56], [10.749, 3.489, 24.744], [3.752, 1.046, 24.684], [9.003, 7.585, 24.318], [3.75, 3.486, 24.742], [5.782, 10.21, 19.106], [10.66, 10.357, 21.092], [2.004, 9.054, 22.92], [10.748, 6.296, 24.686], [3.755, 10.17, 23.217], [2.017, 5.389, 14.34], [7.696, 1.957, 16.005], [1.204, 2.346, 14.388], [8.34, 6.821, 14.056], [7.105, 7.591, 20.711], [3.833, 10.747, 20.924], [1.617, 5.172, 18.55], [7.248, 3.096, 17.267], [4.003, 9.04, 14.575], [5.654, 5.24, 18.854], [10.395, 7.869, 14.502], [2.865, 9.321, 15.765], [6.866, 0.513, 16.234], [1.955, 6.87, 20.36], [10.568, 9.709, 17.827], [9.187, 2.949, 19.159], [3.673, 3.5, 18.107], [3.814, 5.49, 16.588], [5.48, 2.565, 19.318], [6.615, 5.937, 16.108], [5.184, 4.683, 14.469]]}, "run_times": ["melt and quench of 2 cells with the learned potential PET-MAD, 64 runs (165 atoms): 2,570 to 5,866 s each on 4 vCPUs (AMD EPYC, Intel Xeon).", "r²SCAN relaxation, 127 runs (165 atoms): 171 to 1,228 s each on 16 vCPUs (AMD EPYC, Intel Xeon).", "HSE06 single point, 4 runs (165 atoms): 699 to 2,235 s each on 16 vCPUs (AMD EPYC, Intel Xeon)."]}